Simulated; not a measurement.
{"formula": "LaMo6S8", "space_group": "R-3", "property": "Raman spectrum", "method": {"name": "harmonic modes at Γ, from force constants by perturbation theory in r²SCAN", "program": "The DFT code, with our own scripts for the modes and their symmetries", "known_error": "In our tests on 8 metals, half of 23 measured Raman lines were met within 2.1%, but three were 13 to 15% off."}, "notes": ["Only a few kinds of bond are examined in naming a mode's motion, so it may also stretch others.", "The lines' areas aren't calculated.", "The k-points can move a metal's low modes far: in our tests a denser mesh raised one by half in one metal, and made a large imaginary one real in another."], "caution": "Some of these results are doubtful; see the notes after them.", "values": {"lines_allowed_by_symmetry": 14, "strongest_line_cm-1": null, "strongest_line_percent_of_area": null, "strongest_line_efficiency_1e-9_per_cm_per_sr": null, "total_efficiency_1e-9_per_cm_per_sr": null, "lines": [{"frequency_cm-1": 118, "symmetry": "Eg", "kinetic_energy_and_motion": "Mo 53%, S 47%"}, {"frequency_cm-1": 137, "symmetry": "Ag", "kinetic_energy_and_motion": "Mo 65%, S 35%"}, {"frequency_cm-1": 155, "symmetry": "Eg", "kinetic_energy_and_motion": "Mo 78%, S 22%"}, {"frequency_cm-1": 214, "symmetry": "Ag", "kinetic_energy_and_motion": "S 51%, Mo 49%"}, {"frequency_cm-1": 230, "symmetry": "Eg", "kinetic_energy_and_motion": "Mo 52%, S 48%"}, {"frequency_cm-1": 263, "symmetry": "Ag", "kinetic_energy_and_motion": "S 79%, Mo 21%"}, {"frequency_cm-1": 267, "symmetry": "Eg", "kinetic_energy_and_motion": "S 90%"}, {"frequency_cm-1": 273, "symmetry": "Ag", "kinetic_energy_and_motion": "Mo 84%, S 16%"}, {"frequency_cm-1": 279, "symmetry": "Eg", "kinetic_energy_and_motion": "S 58%, Mo 42%; stretches Mo–S"}, {"frequency_cm-1": 296, "symmetry": "Ag", "kinetic_energy_and_motion": "Mo 51%, S 49%; stretches Mo–S"}, {"frequency_cm-1": 302, "symmetry": "Eg", "kinetic_energy_and_motion": "S 68%, Mo 32%"}, {"frequency_cm-1": 355, "symmetry": "Eg", "kinetic_energy_and_motion": "S 68%, Mo 32%; stretches Mo–S"}, {"frequency_cm-1": 364, "symmetry": "Ag", "kinetic_energy_and_motion": "S 83%, Mo 17%; stretches Mo–S"}, {"frequency_cm-1": 437, "symmetry": "Ag", "kinetic_energy_and_motion": "S 87%; stretches Mo–S"}], "optical_modes_by_where_symmetry_allows_them": {"Raman": "7Ag + 7Eg", "infrared": "7Au + 7Eu"}}, "structure": {"cell": {"a": 9.2, "c": 11.549}, "sites": [["La", "3a", 0, 0, 0], ["Mo", "18f", 0.0152, 0.1734, 0.4045], ["S", "6c", 0, 0, 0.2446], ["S", "18f", 0.0039, 0.3761, 0.2508]], "relaxed_in": "r²SCAN", "starting_structure": "a calculated one from the Materials Project"}, "ground_state": {"method": "r²SCAN", "program": "dft", "energy_above_hull_meV_per_atom": 0, "magnetic_order": "none"}, "notes_on_the_results": {"notes": ["In r²SCAN the crystal has no gap, so any laser would be in resonance.", "A separate calculation of its harmonic spectrum, by frozen waves, found no imaginary mode at its own wavevectors.", "The remaining notes are on the crystal's structure and ground state.", "The ground state's Fermi level lies about 0.2 eV below a gap of about 1.1 eV, with 1 hole between them for every 15 atoms."]}, "run_times": {"this_property": ["r²SCAN DFPT Γ-point phonons with their ground state (15 atoms, 432 k-points): 24 min on 16 vCPUs (AMD EPYC)."]}}